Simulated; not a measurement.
{"formula": "Cu2GaAlSe4", "space_group": "I-42m", "property": "surface energy and band edges", "of": {"face": "(0 0 1)", "termination": "half a plane of Cu, with 2 Se at 1.39 Å beneath it as cut"}, "method": {"name": "r²SCAN on a slab, with HSE06 for the band edges that are marked so", "program": "dft", "known_error": "In our tests on ten faces, ionisation energies were on average 0.4 eV off in HSE06 and 0.8 in r²SCAN, and up to 1.1 and 1.7 too low (MgO), and seven faces' affinities 0.3 and 0.4 eV off on average, and up to 0.9 and 1.2; the surface energy is untested."}, "notes": ["The cut leaves half of one plane on each side, and a face that ends in a whole plane can have very different values.", "The cut breaks 13.0 Cu–Se (2.40 Å) bonds per nm², for the two new faces together.", "The slab is bare and stoichiometric. A learned potential (PET-OMat) chose its cut and starting positions, from which r²SCAN relaxed it, with its middle held. A reconstruction may have been missed.", "The remaining notes are on the crystal's structure and ground state.", "r²SCAN puts Cu's and Ag's filled d levels too high, so such a compound's gap is typically 0.6 to 1.1 eV too narrow, and can close."], "caution": "Some of these results are doubtful; see the notes after them.", "values": {"surface_energy_J_per_m2": 0.36, "ionisation_energy_eV": 4.65, "electron_affinity_eV": 4.03, "ionisation_energy_hse06_eV": 5.19, "electron_affinity_hse06_eV": 3.82, "gap_at_face_eV": 0.62, "tensile_surface_stress_averaged_over_directions_N_per_m": 0.0, "outer_atoms_move_out_from_slab_middle_A": {"Cu": -1.14}}, "structure": {"cell": {"a": 5.542, "c": 11.294}, "sites": [["Cu", "4d", 0, 0.5, 0.25], ["Ga", "2a", 0, 0, 0], ["Al", "2b", 0, 0, 0.5], ["Se", "8i", 0.2481, 0.2481, 0.3728]], "relaxed_in": "r²SCAN", "starting_structure": "a calculated one from the Alexandria database", "slab": {"atoms": 32, "thickness_A": 22.6, "surface_cell": {"a": 5.54, "b": 5.54, "gamma": 90.0}}}, "ground_state": {"method": "r²SCAN", "program": "dft", "energy_above_hull_meV_per_atom": 13, "magnetic_order": "none"}, "notes_on_the_results": {"notes": ["Relaxing moves Cu atoms by up to 1.1 Å, so the values are of a face that has rearranged, and may no longer end as it was cut.", "The remaining notes are on the crystal's structure and ground state.", "Another structure of this formula, one from the Materials Project in space group I-4, lies 12 meV per atom below the crystal."]}, "run_times": {"this_property": ["The learned potential PET-OMat, first guess at the structure, which DFT may not use (8 atoms): 9 s on 4 vCPUs (AMD EPYC).", "The learned potential PET-OMat, screening and relaxations of candidate slabs, 3 runs (at most 128 atoms): from 38 s (1 face) to 4.5 min (13 faces) on 16 vCPUs (AMD EPYC), summing to 6.8 min.", "r²SCAN relaxation in a fixed cell, 6 runs (cell with vacuum): from 23 s (24 atoms, 16 k-points, 5 steps) to 3.5 min (96 atoms, 6 k-points, 6 steps) on 16 vCPUs (AMD EPYC), summing to 8.8 min.", "r²SCAN single point, 11 runs (cell with vacuum): from 28 s (24 atoms, 36 k-points) to 2.3 min (48 atoms, 60 k-points) on 16 vCPUs, summing to 14 min.", "r²SCAN single point, 6 runs: from 13 s (8 atoms, 6×6×6 k-mesh) to 3.0 min (8 atoms, 1,260 k-points) on 4 vCPUs (AMD EPYC), summing to 5.8 min.", "r²SCAN single point with band energies, 3 runs (cell with vacuum): from 67 s (32 atoms, 36 k-points, bands at 28 k-points) to 5.3 min (96 atoms, 9 k-points, bands at 14 k-points) on 16 vCPUs (AMD EPYC), summing to 9.5 min.", "r²SCAN single point with band energies, 2 runs (8 atoms, bands at 1 k-point): 10 s (5×5×5 k-mesh) and 12 s (147 k-points) on 4 vCPUs (AMD EPYC).", "HSE06 single point with band energies (8 atoms, 5×5×5 k-mesh, bands at 1 k-point): 45 s on 16 vCPUs (Intel Xeon).", "HSE06 single point, 3 runs (cell with vacuum): from 46 s (24 atoms, 9 k-points) to 4.6 min (48 atoms, 6 k-points) on 16 vCPUs (AMD EPYC), summing to 9.7 min.", "Together these used 14 vCPU-hours.", "These runs were for 4 cuts of its faces together."]}}